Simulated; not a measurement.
{"formula": "Gd3ZnAlS7", "space_group": "P6_3", "property": "refractive index and optical absorption", "method": {"name": "r²SCAN by independent particles, moved to HSE06's gap, without excitons, local fields, phonons or spin–orbit coupling", "program": "dft", "known_error": "We have no test on magnets, and in our tests on 54 other crystals with direct gaps over 1.2 eV, it missed the refractive index measured below the gap by 3% on average."}, "notes": ["In a magnet one shift for all transitions is crude, and those within an ion's own shell, which colour many such crystals, are missing. r²SCAN misplaces the f levels of Gd, so the transitions from or to them are unreliable.", "The onsets share the error of HSE06's gap. In our tests on 150 semiconductors to which it gave 1 to 4 eV, HSE06 missed the measured gap by 0.3 eV on average, and was up to about 1 eV too narrow in ionic ones.", "Coordinates of k are in the reciprocal axes of the conventional cell.", "The remaining notes are on the crystal's structure and ground state.", "The gap in r²SCAN is typically 20 to 30% too narrow, by our tests.", "r²SCAN can choose the wrong magnetic order, or give one to a crystal that really has none."], "caution": "The crystal's structure or ground state is in some doubt; see the notes after the results.", "values": {"refractive_index_at_long_wavelengths": 2.47, "electronic_permittivity": 6.11, "refractive_index_at_589_nm": 2.6, "refractive_index_at_589_nm_by_polarisation": {"across c": 2.62, "along c": 2.55}, "birefringence_at_long_wavelengths": 0.056, "birefringence_at_589_nm": 0.067, "abbe_number": 16, "onset_of_direct_absorption_at_1_per_μm_eV": 3.46, "onset_above_band_gap_eV": 0.23, "onset_of_direct_absorption_at_10_per_μm_eV": 3.85, "direct_absorption_at_589_nm_per_μm": 0, "efficiency_of_an_ideal_solar_cell_0.5_μm_thick_by_direct_absorption_percent": 1.4}, "structure": {"cell": {"a": 9.785, "c": 6.21}, "sites": [["Gd", "6c", 0.1524, 0.3792, 0], ["Zn", "2a", 0, 0, 0.1602], ["Al", "2b", "1/3", "2/3", 0.4224], ["S", "2b", "1/3", "2/3", 0.7843], ["S", "6c", 0.0948, 0.572, 0.2686], ["S", "6c", 0.1099, 0.2561, 0.5795]], "relaxed_in": "r²SCAN", "starting_structure": "a calculated one from the Materials Project"}, "ground_state": {"method": "r²SCAN", "program": "dft", "energy_above_hull_meV_per_atom": 41, "magnetic_order": "antiferromagnetic", "kind_of_order_is_decided_in_this_method": false}, "notes_on_the_results": {"notes": ["Every transition is moved up by 0.74 eV, which makes the least direct gap 3.31 eV, as in HSE06. The band gap in HSE06 is 3.23 eV, and without phonons nothing is absorbed between the two.", "The transition across r²SCAN's least direct gap, at a point near k = (0, 0, 0.1), is forbidden or nearly so: its Kane energy 2|p|²/m is under 0.01 eV. The first transition at that point whose mean Kane energy is 1 eV or more lies 1.18 eV higher.", "The polarisations' onsets lie close together: their spread, from where one reaches 1 per μm to where all do, is 0.03 eV.", "Up to 10 eV, the mean ε₂, smoothed by 0.1 eV, has a peak of 9.4 at 6.2 eV.", "The remaining notes are on the crystal's structure and ground state.", "The crystal's relaxation moved far from the starting structure.", "The magnetic order is undecided, since the lowest states are too close to rank with confidence."]}, "run_times": {"this_property": ["HSE06 single point with band energies (24 atoms, 16 k-points, bands at 4 k-points, spin-polarised): 1.9 min on 32 vCPUs (AMD EPYC).", "r²SCAN single point with independent-particle optics, 2 runs (24 atoms, 96 k-points, spin-polarised): 4.2 min (1 k-point for the optics, 117 empty bands) and 2.4 h (169 empty bands, k·p interpolation between the k-points) on 16 vCPUs (AMD EPYC).", "Together these used 41 vCPU-hours."]}}